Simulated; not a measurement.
{"formula": "Ag3Sn2Si3P6", "space_group": "I-43m", "property": "elastic stiffness", "method": {"name": "r²SCAN, from the stresses under strains of about 1% with the atoms relaxed, at 0 K", "program": "dft", "known_error": "In our tests of r²SCAN on semiconductors and insulators without moments, the bulk modulus was typically 6% from the measured one (167 crystals), and the shear modulus 4%, mostly too high (57)."}, "notes": ["The constants are the independent ones, in Voigt's notation.", "The first three moduli are a polycrystal's, as Hill's means of Reuss's and Voigt's bounds, and they give the sound speeds and the Debye temperature. The hydrostatic bulk modulus is a single crystal's, in the limit of zero pressure. The minimum conductivity is Cahill's estimate of what vibrations alone would carry in the same solid fully disordered, at high temperature, and isn't the crystal's.", "An elastically stable crystal can still have unstable vibrations.", "The values leave out spin–orbit coupling."], "caution": "The crystal's structure or ground state is in some doubt; see the notes after the results.", "structure": {"cell": {"a": 10.407}, "sites": [["Ag", "12e", 0.1966, 0, 0], ["Sn", "8c", 0.2053, 0.2053, 0.2053], ["Si", "12d", 0.25, 0.5, 0], ["P", "24g", 0.1257, 0.1257, 0.6266]], "relaxed_in": "r²SCAN", "starting_structure": "a measured one from the Crystallography Open Database"}, "values": {"bulk_modulus_GPa": 76.2, "shear_modulus_GPa": 39.0, "young_modulus_GPa": 99.8, "poisson_ratio": 0.28, "elastically_stable": true, "elastic_constants_GPa": {"C11": 110, "C12": 59.4, "C44": 52.2}, "density_g_per_cm3": 4.9, "hydrostatic_bulk_modulus_GPa": 76.2, "bulk_modulus_bounds_GPa": [76.2, 76.2], "shear_modulus_bounds_GPa": [36.5, 41.4], "universal_anisotropy_index": 0.67, "bulk_over_shear_modulus": 1.96, "young_moduli_along_x_y_z_GPa": [68.0, 68.0, 68.0], "linear_compressibilities_along_x_y_z_per_TPa": [4.38, 4.38, 4.38], "longitudinal_sound_speed_km_per_s": 5.11, "transverse_sound_speed_km_per_s": 2.82, "mean_sound_speed_km_per_s": 3.14, "debye_temperature_K": 344, "minimum_lattice_thermal_conductivity_W_per_m_K": 0.81}, "ground_state": {"method": "r²SCAN", "program": "dft", "energy_above_hull_meV_per_atom": 0, "magnetic_order": "none"}, "notes_on_the_results": {"notes": ["The remaining notes are on the crystal's structure and ground state.", "In r²SCAN, a gap as narrow as this crystal's is often half the real one, or less."]}, "run_times": {"this_property": ["r²SCAN relaxation in a fixed cell for the elastic constants, 3 runs (28 atoms, 5×5×5 k-mesh): from 48 s to 85 s (both of those: 4 steps) on 16 vCPUs (AMD EPYC), summing to 3.4 min."]}}